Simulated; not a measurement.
{"formula": "C3H10Mn2N2Se2", "space_group": "Cmc2_1", "property": "band gap and magnetic moments under pressure", "method": {"name": "r²SCAN+rVV10, from cells of slightly less and more volume with the shape and atoms relaxed, at 0 K", "program": "dft", "known_error": "In our tests of r²SCAN on nine mostly stiff crystals without moments, the gap's dE/d ln V was on average 1.0 eV from the measured one and its dE/dP 7 meV per GPa, though a soft crystal's error per GPa can be many times that, and those tests say nothing of a magnet's slopes."}, "notes": ["The remaining notes are on the crystal's structure and ground state.", "Without a U, the gap in r²SCAN+rVV10 of a compound with moments on an open d shell can be several times too narrow.", "r²SCAN+rVV10 can choose the wrong magnetic order, or give one to a crystal that really has none."], "caution": "The crystal's structure or ground state is in some doubt; see the notes after the results.", "structure": {"cell": {"a": 20.244, "b": 6.594, "c": 6.54}, "sites": [["N", "8b", 0.1247, 0.1946, 0], ["H", "4a", 0, 0.0116, 0.0043], ["H", "4a", 0, 0.2136, 0.182], ["H", "8b", 0.0608, 0.4311, 0.93], ["H", "8b", 0.0611, 0.231, 0.7531], ["H", "8b", 0.1293, 0.0405, -0.0137], ["H", "8b", 0.1278, 0.2256, 0.1532], ["Mn", "8b", 0.2101, 0.3426, 0.8643], ["C", "4a", 0, 0.1775, 0.0181], ["C", "8b", 0.0614, 0.2655, 0.9168], ["Se", "8b", 0.184, 0.3026, 0.4881]], "relaxed_in": "r²SCAN+rVV10", "starting_structure": "a measured one from the Crystallography Open Database"}, "values": {"gap_slope_with_pressure_meV_per_GPa": -68.2, "gap_slope_with_log_volume_eV": 1.63, "least_direct_gap_slope_with_log_volume_eV": 1.53, "log_moment_slope_with_log_volume": 0.1, "hydrostatic_bulk_modulus_GPa": 23.9}, "ground_state": {"method": "r²SCAN+rVV10", "program": "dft", "energy_above_hull_meV_per_atom": 57, "band_gap_eV": 2.69, "magnetic_order": "antiferromagnetic"}, "notes_on_the_results": {"notes": ["With 2% less and more volume (steps of 0.02 in ln V), and the shape and atoms relaxed, in the same magnetic order, the pressure changes by +0.50 and −0.46 GPa, which is a bulk modulus of 23.9 GPa. Each 1% of volume changes a by 0.04%, b by 0.54% and c by 0.42%.", "The r²SCAN+rVV10 gap changes by −35 meV when squeezed and by +30 meV when stretched, so dE/d ln V is 1.63 eV and dE/dP is −68.2 meV per GPa.", "The least direct gap changes by −31 meV when squeezed and by +30 meV when stretched, so its dE/d ln V is 1.53 eV and its dE/dP is −63.9 meV per GPa.", "The integral of the spin density's size, which is 0.50 μB per atom, changes by −0.20% when squeezed and by +0.19% when stretched, so d ln m/d ln V is 0.10.", "The remaining notes are on the crystal's structure and ground state.", "A non-collinear magnetic order, of which none was calculated, is likely to be lower."]}, "run_times": {"this_property": ["r²SCAN+rVV10 relaxation in a fixed cell, 8 runs (38 atoms, 120 k-points, spin-polarised): from 60 s (2 steps) to 2.5 min (6 steps) on 16 vCPUs (AMD EPYC), summing to 15 min.", "r²SCAN+rVV10 single point with band energies, 3 runs (38 atoms, 120 k-points, spin-polarised): from 51 s (bands at 36 k-points) to 55 s (bands at 26 k-points) on 16 vCPUs (AMD EPYC), summing to 2.6 min.", "Together these used 4.6 vCPU-hours."]}}